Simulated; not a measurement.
{"formula": "BaSr2(BO3)2", "space_group": "C2/m", "property": "elastic stiffness", "method": {"name": "r²SCAN, from the stresses under strains of about 1% with the atoms relaxed, at 0 K", "program": "dft", "known_error": "In our tests of r²SCAN on semiconductors and insulators without moments, the bulk modulus was typically 6% from the measured one (167 crystals), and the shear modulus 4%, mostly too high (57)."}, "notes": ["The constants are the independent ones, in Voigt's notation, with x along a and y in the plane of a and b.", "The first three moduli are a polycrystal's, as Hill's means of Reuss's and Voigt's bounds, and they give the sound speeds and the Debye temperature. The hydrostatic bulk modulus is a single crystal's, in the limit of zero pressure. The minimum conductivity is Cahill's estimate of what vibrations alone would carry in the same solid fully disordered, at high temperature, and isn't the crystal's.", "An elastically stable crystal can still have unstable vibrations.", "The remaining notes are on the crystal's structure and ground state.", "The gap in r²SCAN is typically 20 to 30% too narrow, by our tests."], "caution": "Some of these results are doubtful; see the notes after them.", "values": {"bulk_modulus_GPa": 49.3, "shear_modulus_GPa": 27.8, "young_modulus_GPa": 70.2, "poisson_ratio": 0.26, "elastically_stable": true, "elastic_constants_GPa": {"C11": 147, "C12": 23.9, "C13": 26.9, "C22": 157, "C23": 39.2, "C33": 45.0, "C44": 18.6, "C55": 48.9, "C66": 24.3, "C15": 38.2, "C25": 6.0, "C35": 6.1, "C46": 12.4}, "density_g_per_cm3": 4.47, "hydrostatic_bulk_modulus_GPa": 39.8, "bulk_modulus_bounds_GPa": [39.8, 58.7], "shear_modulus_bounds_GPa": [20.0, 35.6], "universal_anisotropy_index": 4.4, "bulk_over_shear_modulus": 1.77, "young_moduli_along_x_y_z_GPa": [106, 123, 32.1], "linear_compressibilities_along_x_y_z_per_TPa": [4.72, 1.07, 19.3], "longitudinal_sound_speed_km_per_s": 4.39, "transverse_sound_speed_km_per_s": 2.49, "mean_sound_speed_km_per_s": 2.77, "debye_temperature_K": 338, "minimum_lattice_thermal_conductivity_W_per_m_K": 0.88}, "structure": {"cell": {"a": 9.291, "b": 5.22, "c": 7.218, "beta": 114.16}, "sites": [["Ba", "2a", 0, 0, 0], ["Sr", "4i", 0.1903, 0, 0.6456], ["B", "4i", 0.4722, 0, 0.2818], ["O", "4i", 0.3122, 0, 0.1721], ["O", "8j", 0.057, 0.2728, 0.3331]], "relaxed_in": "r²SCAN", "starting_structure": "a calculated one from the Alexandria database"}, "ground_state": {"method": "r²SCAN", "program": "dft", "energy_above_hull_meV_per_atom": 84, "magnetic_order": "none"}, "notes_on_the_results": {"notes": ["The crystal is so anisotropic that its polycrystal's moduli are only a rough guide."]}, "run_times": {"this_property": ["r²SCAN relaxation in a fixed cell for the elastic constants, 9 runs (11 atoms, 144 k-points): from 9 s (4 steps) to 18 s (6 steps) on 16 vCPUs, summing to 2.1 min."]}}